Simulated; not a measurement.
{"formula": "ZrTa2C2", "space_group": "Immm", "property": "Bader charges", "method": {"name": "r²SCAN, with Bader's analysis of the density", "program": "our DFT code", "known_error": "In our tests on over 100 crystals, our DFT code's and VASP's mean charges of an element differed by 0.01 e in the median, and by about 0.3 e at most, in perchlorates, where our DFT code's match a calculation with all the electrons."}, "notes": ["A Bader charge is not an oxidation state: in a salt it's usually smaller, and in an alloy it also counts how the atoms share the space.", "Our own script averages the atoms' charges, and gives any maximum of the density on a bond between two like atoms of a non-metal or metalloid to those atoms.", "Electrons between the atoms, as in an electride, count as an atom's unless the density has a maximum there.", "The values leave out spin–orbit coupling."], "values": {"mean_charges_e": {"Zr": 1.68, "Ta": 1.28, "C": -2.12}, "mean_basin_volumes_Å3": {"Zr": 13.7, "Ta": 15.6, "C": 12.5}}, "structure": {"cell": {"a": 3.236, "b": 4.339, "c": 9.937}, "sites": [["Zr", "2a", 0, 0, 0], ["Ta", "4i", 0, 0, 0.3154], ["C", "4j", 0.5, 0, 0.1694]], "relaxed_in": "r²SCAN", "starting_structure": "a calculated one from the Alexandria database"}, "ground_state": {"method": "r²SCAN", "program": "our DFT code", "energy_above_hull_meV_per_atom": 50, "magnetic_order": "none"}, "run_times": {"this_property": ["Our DFT code, r²SCAN single point with Bader charges (5 atoms, 1,296 k-points): 15 s on 4 vCPUs (AMD EPYC)."]}}